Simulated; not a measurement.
{"formula": "CsK2LaV2O8", "space_group": "P2_1/m", "property": "spin–orbit splittings at the band edges", "method": {"name": "r²SCAN with spin–orbit coupling", "program": "dft", "known_error": "In our tests on 11 semiconductors with no atom heavier than tellurium, r²SCAN's split-off energies were typically 5% under the measured ones (in Carrier and Wei, arXiv:cond-mat/0403409), while its gaps are usually too narrow, and its spin splittings have had only one test against measurement (Sakano et al., arXiv:1205.3005)."}, "notes": ["The bands, and so the gap, were made self-consistent with spin–orbit coupling, with no atom moved.", "The crystal has an inversion, which with time reversal keeps every level twofold, so no band's spins are split.", "Coordinates of k are in the reciprocal axes of the conventional cell.", "The remaining notes are on the crystal's structure and ground state.", "In a chromate or an alkali metal's vanadate, the gap in r²SCAN can be too wide, as four were by 15 to 23% in our tests."], "values": {"r²SCAN_gap_without_the_coupling_eV": 4.14, "r²SCAN_gap_with_the_coupling_eV": 4.14, "valence_top_at": "Γ", "conduction_bottom_at": "near k = (0, 0.12, 0.5)", "valence_spin_splitting_meV": 0, "valence_spin_splitting_coefficient_α_eV_Å": 0, "conduction_spin_splitting_meV": 0, "conduction_spin_splitting_coefficient_α_eV_Å": 0}, "structure": {"cell": {"a": 7.834, "b": 6.02, "c": 10.074, "beta": 91.5}, "sites": [["Cs", "2e", 0.1199, 0.25, 0.4058], ["K", "2e", 0.6932, 0.25, 0.0833], ["K", "2e", 0.994, 0.25, 0.8114], ["La", "2e", 0.4949, 0.25, 0.7119], ["V", "2e", 0.2598, 0.25, 0.0805], ["V", "2e", 0.685, 0.25, 0.4246], ["O", "2e", 0.0453, 0.25, 0.0858], ["O", "2e", 0.3214, 0.25, 0.9184], ["O", "2e", 0.4748, 0.25, 0.4551], ["O", "2e", 0.7779, 0.25, 0.5808], ["O", "4f", 0.2614, 0.5173, 0.6643], ["O", "4f", 0.3386, 0.014, 0.1582]], "relaxed_in": "r²SCAN", "starting_structure": "a calculated one from the Materials Project"}, "ground_state": {"method": "r²SCAN", "program": "dft", "energy_above_hull_meV_per_atom": 0, "magnetic_order": "none"}, "notes_on_the_results": {"notes": ["Without the coupling, neither edge is a threefold level that lies clear of the other bands, so no split-off energy is given."]}, "run_times": {"this_property": ["r²SCAN+SOC single point with band energies (28 atoms, 24 k-points, with a search for the band edges over many further k-points): 40 s on 16 vCPUs (Intel Xeon)."]}}